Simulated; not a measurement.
{"formula": "SiO2", "space_group": "Cc", "property": "point defect", "of": {"defect": "interstitial H"}, "method": {"name": "r²SCAN supercell at one k-point, searched from several starting structures in PBEsol, corrected for its size, and set against HSE06's band edges", "program": "VASP 6.6.1, with our DFT code for the band edges and the permittivity, and pydefect 0.10.1 for the correction"}, "notes": ["Charges from +1 to −1 were calculated, in a supercell of 48 atoms whose images lie 9.6 Å apart. There, at one mean-value k-point, away from Γ, VASP relaxed twelve defect structures with PBEsol, and then, with r²SCAN, the best at each charge that the defect held. A relaxation stops, often at its first step in the second functional, once it is predicted to gain under 4 meV more in the first or 8 meV in the second, and that gain is counted. One that runs out of steps may have up to 50 meV left. The size correction (after Kumagai and Oba) uses a static permittivity of 3.7 to 3.9 by axis.", "Only its likeliest places were calculated, so a lower one may have been missed. Only the nearest neighbours are listed, so longer bonds may be left out.", "The remaining notes are on the crystal's structure and ground state.", "The gap in r²SCAN is typically 20 to 30% too narrow, by our tests."], "caution": "Some of these results are doubtful; see the notes after them.", "values": {"stable_charges": null, "transition_levels": null, "formation_energy_with_fermi_level_at_valence_band_top_eV": null, "formation_energy_with_fermi_level_in_mid_gap_eV": null}, "structure": {"cell": {"a": 5.053, "b": 8.613, "c": 8.282, "beta": 91.94}, "sites": [["Si", "4a", 0, 0.1262, 0], ["Si", "4a", 0.0026, 0.2096, 0.6257], ["O", "4a", 0.2995, 0.1562, 0.0661], ["O", "4a", 0.301, 0.2705, 0.6041], ["O", "4a", 0.4402, 0.4433, 0.0183], ["O", "4a", 0.4624, 0.328, 0.313]], "relaxed_in": "r²SCAN", "starting_structure": "a calculated one from the Materials Project"}, "ground_state": {"method": "r²SCAN", "program": "our DFT code", "energy_above_hull_meV_per_atom": 8, "magnetic_order": "none"}, "notes_on_the_results": {"notes": ["The band edges are HSE06's, by our DFT code, 7.5 eV apart. Aligned by the mean electrostatic potential, HSE06's valence-band top lies 0.88 eV below r²SCAN's, and its conduction-band bottom 0.27 eV above r²SCAN's, whose gap is 6.35 eV with the supercell's settings. Unless it is said below, a deep level stays put while those edges move, so its depth changes by that edge's shift.", "The defect's levels aren't settled, since at a charge of +1 the whole cell rearranged. Started from the same rearrangement, the perfect supercell gains nothing that matters in PBEsol, so the rearrangement is the defect's own, and reaches too far for this cell.", "The study goes on without counting those runs of the defect, so none of the numbers below is settled. As the Fermi level rises through the gap, the defect's charge goes from +1 to 0, then −1. (+1/0) lies 4.58 eV above the valence-band top and 2.92 eV below the conduction-band bottom. (0/−1) lies 4.79 eV above the valence-band top and 2.71 eV below the conduction-band bottom. A missing state could only deepen the acceptor level.", "At a charge of +1, it has 1 O at 0.99 Å. At a charge of 0, with one unpaired electron and 84% of the atoms' spin on one H, it has 10 O at 2.64 to 3.21 Å and 3 Si at 2.95 to 3.16 Å. At a charge of −1, it has 1 Si at 1.54 Å.", "Formation energy, not settled: 2.18 eV with the Fermi level in mid-gap (−1.57 eV at the valence-band top and 0.30 eV at the conduction-band bottom), under the conditions of growth that favour the defect most, with a chemical potential, counted from the element at 0 K, of −0.71 eV for H, in equilibrium with H₂ gas at 1000 K and 1 bar. Steam and other gaseous compounds are counted only as solids at 0 K, so in a crystal that hydrogen reduces easily the true energy is higher. Where the energy is below zero, the defect would form until it had moved the Fermi level. From H₂ gas at 1000 K and 1 bar, whatever else that would form, H⁺ costs −1.57 eV with the Fermi level at the valence-band top.", "At a charge of 0 the defect can capture a hole from the valence-band top, which frees 4.58 eV. Its luminescence isn't settled, since its levels aren't, so these numbers are only for information. The atoms then rearrange, by 5.0 amu^½ Å in mass-weighted distance, and give 4.98 eV to phonons, which is more than that, so it gives off no light. Of that relaxation, 0.22 eV is the correction for the cell's size, mostly for the ions' polarisation beyond it. The motion and its forces are only those within the cell. An atom moves by 1.5 Å or more, so that distance is too long if a like site lies nearer. By the forces that set off that motion, the phonons' mean energy is 14 meV, and so the Huang–Rhys factor is 352. The two states' parabolas cross 0.01 eV up, which is the classical barrier to capture without light. Any error in HSE06's gap passes into these energies.", "At a charge of +1 and −1 at least one starting structure didn't settle, or rearranged the whole cell, and is left out.", "These further numbers aren't settled. Another state at a charge of +1 isn't counted, since the whole cell rearranged. If it is counted, then by r²SCAN's own states, at +1, 0 and −1, (+1/−1) lies 2.65 eV below the conduction-band bottom. The formation energy in mid-gap is then 1.84 eV, under the conditions of growth that favour the defect most. From H₂ gas at 1000 K and 1 bar, the state at a charge of +1 in which the whole cell rearranged costs −1.91 eV with the Fermi level at the valence-band top.", "The remaining notes are on the crystal's structure and ground state.", "The crystal lies 8 meV per atom above another structure of this formula, a measured one (COD 9005017) in space group P3_221."], "on_the_method": {"known_error": "This sort of defect wasn't checked systematically, but donors' levels deeper than 0.1 eV were 0.4 eV from measured ones on average, and anion vacancies' 0.6 eV; formation energies were 0.5 eV off for Schottky and Frenkel pairs, nearly all in halides, and a like calculation of neutral oxygen vacancies was 0.8 eV off."}}, "run_times": {"this_property": ["Our DFT code, r²SCAN single point (12 atoms, 48 k-points): 7 s on 4 vCPUs (AMD EPYC).", "Our DFT code, HSE06 single point with band energies (12 atoms, 30 k-points, bands at 1 k-point): 33 s on 16 vCPUs (AMD EPYC).", "Our DFT code, r²SCAN single point with band energies (12 atoms, 108 k-points, bands at 4 k-points): 13 s on 4 vCPUs (AMD EPYC).", "Our DFT code, r²SCAN DFPT Γ-point phonons, permittivity and Born charges with their ground state (12 atoms, 48 k-points, further k-points of its own for the field's response): 19 s on 16 vCPUs (AMD EPYC).", "pydefect, finite-size charge corrections, 15 runs: 2 to 3 s each on 4 vCPUs, summing to 32 s.", "Its runs, timed or not, include those on the perfect crystal, and any on an element, but not those behind its hull of competing phases."]}}